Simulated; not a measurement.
{"material": "amorphous SiO₂/largely crystalline HfO₂ with an oxide layer of 75% Sn and 25% La", "family": "dipole layers between amorphous silica and largely crystalline hafnia", "design": {"dopant": "Sn", "codopant": "La", "share": 25}, "added_cations_1e14_per_cm2": {"La": 1.81, "Sn": 5.44}, "method": "Learned potentials made this structure. NEP89 quenched the two films, and PET-MAD relaxed them, and then, with every mass set to 25 u, melted the middle of the stack at 5000 K, held it at 3200 K for 4.5 ps, cooled it to 1400 K in 9 ps and then to 100 K, and relaxed it. r²SCAN at 500 eV (PAW, Γ point, dipole correction) then relaxed it for up to 12 steps, towards 0.12 eV/Å. Atoms tagged 0 stayed where the potentials put them, and those tagged 2 moved as one body. The undoped stacks' and crystalline oxides' values were calculated beforehand in the DFT code, with the same PAW files. A threshold shift is the vacuum step of a blank, which is the same stack with a layer of HfO₂, less this stack's.", "check_against_measurements": "This method missed its check: for six elements, differences between mean shifts were 0.32 V off, where 0.25 was allowed and predicting no change gives 0.44. That supports a large change's direction, and not its size. The other quantities are unchecked. No measured shift was compared for Sn.", "limits": "There is no silicon channel, gate metal or fixed charge, and the layer was put at the interface by hand. The potentials have no explicit long-range electrostatics. PET-MAD's energies favour large dipoles more than r²SCAN's do, so it probably exaggerates differences between layers. The slab's free faces can set its gap. The melt's height is fixed by an assumed volume for each oxide, which the added thickness mostly repeats.", "note": "This is one small glass. Its step scatters from glass to glass by 0.6 to 1.2 V, depending on the layer, so only the mean of many is a prediction. A state's shares are as the DFT code divides it among the atoms, and another division would give other shares.", "zero_of_the_shifts": "The blank only adds HfO₂ to HfO₂, which should shift nothing, yet its vacuum step lies 0.26 ± 0.05 V from that of the stack with no layer, for an unknown cause. So the zero of these shifts is unsure by about that much, and those from the blank were mostly more negative than the measured ones. This layer's mean shift is negative from the blank and positive from the stack with no layer, so the calculation doesn't show which way it moves a threshold.", "threshold_shift_of_all_cells_V": {"mean": -0.218, "standard_error": 0.074, "cells": 124, "mean_from_the_stack_with_no_layer": 0.048}, "r2SCAN": {"vacuum_step_hafnia_less_silica_eV": -2.516, "slab_gap_eV": 2.548, "highest_filled_state_shares": {"Si": 0.07, "O": 0.93, "Hf": 0.0, "Sn": 0.0, "La": 0.0}, "lowest_empty_state_shares": {"Si": 0.03, "O": 0.57, "Hf": 0.06, "Sn": 0.33, "La": 0.01}, "threshold_shift_V": 0.584, "largest_force_left_eV_per_angstrom": 0.039, "dopants": {"La": {"effective_coordination_number": 6.28, "oxygen_bond_angstrom": 2.483, "share_of_its_oxygens_on_Si": 0.64, "share_of_its_oxygens_on_Hf": 0.55}, "Sn": {"effective_coordination_number": 4.95, "oxygen_bond_angstrom": 2.026, "share_of_its_oxygens_on_Si": 0.48, "share_of_its_oxygens_on_Hf": 0.52}}, "Si_O_Si_bridges": 37, "oxygens_on_one_Si": 21, "O_O_bonds": 0}, "structure_from_the_learned_potentials": {"cell_angstrom": [10.5, 10.5, 29.0], "elements": "Si O O O O Si Si O O O Si O Si O O Si Si O Si Si O O O O O O O Si O O Si O O O O O O O Si O Si Si O O Si O Si O O O O Si O O O O Si O O O Si O O Si O O Si O O Si Si Si O Hf Hf O O O O O O O O Hf O Hf O O O O O Hf O Hf O Hf O O O O O Hf Hf O O Hf Hf O O O O O Hf Hf O O O O Hf Hf O O O O Hf Hf O O O O Hf Hf O O Hf Hf O Hf Hf O O O Hf O Sn O O O La Sn La O O O Sn Sn O O O O Sn O O O O Sn O", "tags": "00000101101101110010101010110010110000110110010101101101111000011010010022122212111111222121212112212111221211122211112212211211122222211221221111111111111111111111111", "positions_angstrom": [[2.89, 8.423, 5.856], [7.888, 6.806, 6.204], [8.286, 2.009, 7.182], [9.665, 8.575, 5.708], [4.387, 8.602, 5.28], [7.211, 1.955, 11.721], [6.776, 9.222, 8.737], [4.328, 4.196, 9.396], [3.989, 9.82, 14.151], [8.072, 8.752, 7.874], [7.972, 9.078, 13.716], [9.998, 3.64, 9.915], [1.938, 3.24, 6.923], [6.861, 0.194, 9.418], [3.829, 6.116, 14.419], [9.402, 5.188, 9.919], [1.843, 8.073, 8.397], [3.144, 2.26, 6.443], [5.149, 5.499, 15.241], [1.388, 6.0, 6.398], [6.116, 2.36, 10.587], [4.971, 0.527, 5.691], [2.4, 5.498, 10.425], [1.742, 9.541, 5.499], [8.069, 5.169, 10.8], [8.966, 5.626, 8.392], [10.475, 6.244, 10.603], [1.841, 2.272, 12.159], [0.643, 9.047, 7.856], [0.4, 2.81, 6.619], [9.994, 2.018, 10.168], [2.182, 4.626, 6.16], [5.708, 6.253, 8.156], [9.996, 4.089, 15.539], [7.006, 9.18, 5.446], [5.868, 2.868, 6.135], [1.496, 6.551, 7.929], [10.315, 5.756, 6.1], [1.504, 6.742, 10.925], [2.814, 1.173, 12.918], [8.16, 8.385, 6.279], [5.551, 1.152, 9.63], [7.669, 3.112, 12.78], [10.125, 0.452, 6.228], [8.85, 5.644, 6.769], [4.355, 0.404, 10.43], [0.329, 9.528, 6.318], [1.905, 8.046, 9.999], [4.987, 1.571, 8.194], [8.624, 1.556, 10.956], [8.581, 6.339, 16.354], [9.874, 1.693, 7.2], [9.404, 8.369, 13.953], [2.739, 3.046, 11.06], [2.157, 7.042, 5.42], [6.358, 8.232, 9.954], [6.166, 7.932, 11.527], [0.635, 1.588, 11.266], [6.392, 5.086, 14.366], [5.635, 9.435, 7.61], [4.702, 1.822, 6.602], [6.578, 3.609, 8.496], [3.113, 8.473, 7.473], [9.539, 5.644, 15.252], [1.886, 7.182, 12.447], [1.97, 3.516, 8.508], [2.782, 4.07, 9.819], [10.328, 1.296, 8.685], [8.047, 4.34, 6.305], [5.602, 4.859, 8.737], [7.188, 3.207, 7.027], [5.518, 9.542, 5.997], [3.507, 1.968, 21.892], [0.006, 0.498, 23.285], [2.544, 0.222, 15.465], [7.003, 1.968, 21.896], [5.252, 4.455, 23.662], [5.258, 6.896, 23.712], [2.525, 5.327, 17.686], [5.259, 9.705, 23.658], [8.74, 3.754, 19.879], [5.263, 3.449, 20.146], [8.892, 8.781, 19.732], [1.75, 1.867, 18.2], [5.032, 0.566, 19.363], [1.783, 7.036, 18.464], [0.004, 4.496, 21.705], [0.001, 7.219, 21.899], [0.012, 9.747, 21.7], [5.513, 0.976, 16.208], [1.759, 9.702, 23.656], [3.49, 9.809, 19.424], [3.504, 4.496, 21.706], [3.455, 4.466, 19.54], [0.005, 1.97, 21.898], [5.471, 7.399, 18.188], [2.026, 2.14, 16.099], [3.505, 7.217, 21.902], [8.753, 4.455, 23.66], [9.044, 5.635, 13.709], [7.009, 7.215, 21.893], [0.198, 4.576, 19.633], [7.231, 10.285, 16.061], [0.6, 0.084, 15.086], [1.759, 1.644, 23.708], [3.508, 0.498, 23.283], [6.79, 4.653, 19.595], [8.751, 6.9, 23.72], [3.54, 8.1, 18.192], [0.472, 6.493, 15.404], [8.327, 1.573, 16.354], [3.511, 9.742, 21.701], [7.005, 5.749, 23.289], [8.753, 3.085, 22.187], [4.998, 5.752, 19.266], [7.33, 6.541, 18.858], [1.89, 5.786, 20.066], [0.478, 8.471, 17.705], [7.004, 0.5, 23.287], [8.754, 8.335, 22.184], [5.273, 8.544, 20.073], [1.752, 4.452, 23.66], [8.759, 9.708, 23.652], [6.594, 9.141, 17.824], [8.842, 2.291, 18.108], [1.754, 8.333, 22.184], [2.78, 0.099, 17.465], [7.965, 1.057, 19.324], [8.269, 0.138, 14.194], [5.253, 1.648, 23.715], [5.254, 3.087, 22.187], [5.258, 8.333, 22.186], [1.749, 6.894, 23.714], [7.006, 9.745, 21.704], [0.0, 5.748, 23.29], [6.708, 10.112, 19.633], [1.776, 3.207, 20.008], [1.756, 3.086, 22.185], [3.502, 5.747, 23.292], [1.705, 8.485, 20.044], [8.753, 1.648, 23.714], [7.006, 4.493, 21.705], [0.095, 8.625, 15.496], [1.877, 0.517, 19.794], [4.511, 0.168, 12.378], [2.162, 8.576, 15.214], [10.37, 0.855, 18.283], [7.416, 8.696, 12.245], [1.961, 4.456, 15.46], [5.236, 2.669, 17.088], [9.656, 2.059, 14.359], [8.877, 9.14, 16.65], [5.442, 6.512, 16.454], [1.185, 3.116, 13.369], [3.313, 7.9, 13.663], [8.859, 7.54, 17.957], [4.701, 8.565, 12.091], [3.618, 2.858, 18.212], [4.511, 4.071, 15.828], [6.049, 6.4, 11.965], [0.182, 9.804, 19.502], [6.89, 3.444, 17.93], [0.167, 3.315, 18.048], [10.256, 6.256, 18.704], [6.364, 0.833, 12.578], [7.449, 5.159, 12.692], [6.776, 8.802, 14.798]]}, "structure_after_r2SCAN": {"cell_angstrom": [10.5, 10.5, 29.0], "elements": "Si O O O O Si Si O O O Si O Si O O Si Si O Si Si O O O O O O O Si O O Si O O O O O O O Si O Si Si O O Si O Si O O O O Si O O O O Si O O O Si O O Si O O Si O O Si Si Si O Hf Hf O O O O O O O O Hf O Hf O O O O O Hf O Hf O Hf O O O O O Hf Hf O O Hf Hf O O O O O Hf Hf O O O O Hf Hf O O O O Hf Hf O O O O Hf Hf O O Hf Hf O Hf Hf O O O Hf O Sn O O O La Sn La O O O Sn Sn O O O O Sn O O O O Sn O", "tags": "00000101101101110010101010110010110000110110010101101101111000011010010022122212111111222121212112212111221211122211112212211211122222211221221111111111111111111111111", "positions_angstrom": [[2.89, 8.423, 5.856], [7.888, 6.806, 6.204], [8.286, 2.009, 7.182], [9.665, 8.575, 5.708], [4.387, 8.602, 5.28], [7.195, 1.865, 11.658], [6.776, 9.222, 8.737], [4.337, 4.264, 9.402], [4.017, 9.681, 14.025], [8.072, 8.752, 7.874], [7.99, 8.938, 13.435], [10.002, 3.606, 9.941], [1.938, 3.24, 6.923], [6.844, 0.161, 9.467], [3.788, 5.95, 14.175], [9.38, 5.145, 9.892], [1.843, 8.073, 8.397], [3.144, 2.26, 6.443], [5.08, 5.318, 15.017], [1.388, 6.0, 6.398], [6.089, 2.324, 10.565], [4.971, 0.527, 5.691], [2.332, 5.414, 10.478], [1.742, 9.541, 5.499], [7.993, 5.081, 10.683], [8.966, 5.626, 8.392], [10.416, 6.213, 10.588], [1.893, 2.185, 12.055], [0.643, 9.047, 7.856], [0.4, 2.81, 6.619], [9.994, 1.983, 10.152], [2.182, 4.626, 6.16], [5.668, 6.199, 7.944], [9.903, 3.977, 15.26], [7.006, 9.18, 5.446], [5.868, 2.868, 6.135], [1.496, 6.551, 7.929], [10.315, 5.756, 6.1], [1.444, 6.691, 10.894], [2.825, 1.078, 12.868], [8.16, 8.385, 6.279], [5.522, 1.118, 9.613], [7.67, 3.014, 12.704], [10.125, 0.452, 6.228], [8.85, 5.644, 6.769], [4.311, 0.351, 10.369], [0.329, 9.528, 6.318], [1.89, 7.999, 9.998], [4.987, 1.571, 8.194], [8.636, 1.482, 10.935], [8.448, 6.175, 16.102], [9.874, 1.693, 7.2], [9.417, 8.23, 13.659], [2.822, 2.934, 10.978], [2.157, 7.042, 5.42], [6.257, 8.132, 9.809], [6.105, 7.8, 11.368], [0.648, 1.51, 11.223], [6.337, 4.874, 14.187], [5.635, 9.435, 7.61], [4.702, 1.822, 6.602], [6.578, 3.609, 8.496], [3.113, 8.473, 7.473], [9.46, 5.535, 15.02], [1.81, 7.139, 12.416], [1.97, 3.516, 8.508], [2.8, 4.045, 9.805], [10.328, 1.296, 8.685], [8.047, 4.34, 6.305], [5.587, 4.866, 8.648], [7.188, 3.207, 7.027], [5.518, 9.542, 5.997], [3.442, 1.875, 21.528], [-0.059, 0.404, 22.922], [2.513, 0.148, 15.173], [6.937, 1.874, 21.533], [5.186, 4.362, 23.298], [5.192, 6.803, 23.349], [2.5, 5.239, 17.37], [5.193, 9.611, 23.295], [8.677, 3.667, 19.523], [5.204, 3.347, 19.781], [8.822, 8.694, 19.402], [1.661, 1.782, 17.894], [4.996, 0.478, 18.97], [1.727, 6.951, 18.105], [-0.062, 4.402, 21.341], [-0.064, 7.126, 21.536], [-0.054, 9.653, 21.337], [5.452, 0.85, 15.89], [1.694, 9.608, 23.292], [3.43, 9.738, 19.063], [3.438, 4.403, 21.343], [3.392, 4.382, 19.187], [-0.061, 1.877, 21.535], [5.397, 7.305, 17.881], [1.919, 2.036, 15.818], [3.439, 7.123, 21.539], [8.687, 4.362, 23.297], [8.996, 5.603, 13.475], [6.943, 7.121, 21.53], [0.129, 4.499, 19.278], [7.184, 10.176, 15.734], [0.583, -0.04, 14.761], [1.693, 1.55, 23.345], [3.442, 0.404, 22.92], [6.726, 4.556, 19.245], [8.685, 6.806, 23.356], [3.48, 8.017, 17.858], [0.385, 6.39, 15.252], [8.275, 1.448, 16.031], [3.445, 9.648, 21.338], [6.94, 5.656, 22.925], [8.688, 2.992, 21.824], [4.941, 5.665, 18.962], [7.262, 6.46, 18.572], [1.823, 5.703, 19.71], [0.431, 8.43, 17.408], [6.938, 0.406, 22.924], [8.689, 8.242, 21.821], [5.207, 8.469, 19.724], [1.687, 4.358, 23.297], [8.693, 9.615, 23.289], [6.552, 9.026, 17.479], [8.776, 2.214, 17.759], [1.688, 8.239, 21.821], [2.74, 0.028, 17.175], [7.874, 0.982, 18.958], [8.298, -0.011, 13.904], [5.187, 1.555, 23.351], [5.188, 2.994, 21.823], [5.192, 8.24, 21.822], [1.683, 6.8, 23.351], [6.94, 9.652, 21.34], [-0.066, 5.654, 22.927], [6.665, 10.011, 19.276], [1.7, 3.125, 19.666], [1.69, 2.992, 21.821], [3.436, 5.654, 22.928], [1.647, 8.38, 19.698], [8.687, 1.554, 23.35], [6.94, 4.399, 21.342], [0.077, 8.529, 15.207], [1.799, 0.416, 19.478], [4.521, 0.038, 12.282], [2.157, 8.464, 15.034], [10.286, 0.767, 17.973], [7.403, 8.571, 11.981], [1.886, 4.352, 15.177], [5.167, 2.497, 16.839], [9.661, 1.937, 14.074], [8.829, 9.011, 16.325], [5.371, 6.385, 16.177], [1.224, 3.092, 13.199], [3.328, 7.774, 13.523], [8.768, 7.435, 17.631], [4.656, 8.445, 11.95], [3.533, 2.74, 17.914], [4.434, 3.909, 15.601], [5.97, 6.282, 11.837], [0.127, 9.69, 19.143], [6.826, 3.348, 17.575], [0.107, 3.236, 17.707], [10.193, 6.188, 18.365], [6.337, 0.748, 12.507], [7.386, 5.044, 12.545], [6.769, 8.668, 14.494]]}, "run_times": ["melt and quench of 2 cells with the learned potential PET-MAD, 64 runs (167 atoms): 2,199 to 6,487 s each on 4 vCPUs (AMD EPYC, Intel Xeon).", "r²SCAN relaxation, 127 runs (167 atoms): 126 to 1,233 s each on 16 vCPUs (AMD EPYC, Intel Xeon).", "HSE06 single point, 4 runs (167 atoms): 661 to 1,401 s each on 16 vCPUs (AMD EPYC, Intel Xeon)."]}